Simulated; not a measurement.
{"formula": "Rh2SiBi", "space_group": "Pmc2_1", "property": "electric field gradients and quadrupole couplings", "method": {"name": "r²SCAN", "program": "dft", "known_error": "In our tests on 74 crystals, 83 quadrupole couplings of various elements lay typically 10% from the measured ones, and within 25% four times in five, though small ones can be far off."}, "notes": ["The gradients are for atoms at rest. Vzz is the tensor's principal value of largest size. A coupling is the size of eQVzz/h, for the isotope's tabulated quadrupole moment Q (Stone, IAEA, INDC(NDS)-0833, 2021, and for Bi arXiv:2503.19488). A site's number counts its element's sites in the structure's order. The gradients are calculated with harder PAW data than usual, which can change the gradients at elements other than Bi by about a tenth.", "Spin–orbit coupling is left out, which can move the gradients at and beside Bi. In our tests it moved some heavy elements' by next to nothing, and Bi's in Bi₂Se₃ by over half."], "caution": "Some of these results are doubtful; see the notes after them.", "values": {"sites": {"Rh1": {"Vzz_1e21_V_per_m2": -3.85, "asymmetry": 0.55}, "Rh2": {"Vzz_1e21_V_per_m2": -3.52, "asymmetry": 0.37}, "Si": {"Vzz_1e21_V_per_m2": 5.85, "asymmetry": 0.37}, "Bi": {"Vzz_1e21_V_per_m2": 22.8, "asymmetry": 0.66, "Vzz_axis": "at 86° to its shortest bond (to Rh)", "isotope": "209Bi", "quadrupole_coupling_size_MHz": 232, "highest_NQR_line_MHz": 37.3}}}, "structure": {"cell": {"a": 3.69, "b": 6.703, "c": 5.698}, "sites": [["Rh", "2a", 0, 0.11, -0.0463], ["Rh", "2b", 0.5, 0.473, 0], ["Si", "2a", 0, 0.3811, 0.7133], ["Bi", "2b", 0.5, 0.1555, 0.3084]], "relaxed_in": "r²SCAN", "starting_structure": "a guess, made by putting other elements into a known structure and scaling its cell"}, "ground_state": {"method": "r²SCAN", "program": "dft", "energy_above_hull_meV_per_atom": 219, "magnetic_order": "none"}, "notes_on_the_results": {"notes": ["By Löwdin's projections, Bi's p orbital along the axis of Vzz holds 0.97 electrons, and the two across it 1.06 each on average. These counts move charge from anions to cations, so they compare only between sites with like neighbours, and to about 0.03 electron. In our tests an imbalance of under 0.2 electron followed the gradient poorly.", "At Rh1, Rh2 and Si, a coarser mesh of k-points may change the gradient by up to a quarter, or by 0.04 × 10²¹ V/m² where it is small."]}, "run_times": {"this_property": ["r²SCAN single point with electric field gradients, 2 runs (8 atoms, 800 eV cutoff): 31 s (1,344 k-points) and 49 s (2,640 k-points) on 16 vCPUs (AMD EPYC).", "r²SCAN single point (8 atoms, 616 k-points): 48 s on 4 vCPUs (AMD EPYC).", "Together these used 25 vCPU-minutes."]}}